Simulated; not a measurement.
{"formula": "Sr2ZrVO6", "space_group": "P-1", "property": "orbital make-up of the electronic states", "method": {"name": "r²SCAN+U (U = 1 eV on V), with Löwdin's projections of the states", "program": "our DFT code", "known_error": "In our tests on eleven compounds of Cr to Ni, VASP's U, which acts on other orbitals than our DFT code's, gave the d states 1 to 9 points more of the valence edge, in one made the lowest empty state another band's, and moved the d states' centre up by up to 0.4 eV and the anion's p down by up to 0.6 in the five where those were compared, while another choice of orbitals often changes a share by 10 to 60% of itself."}, "notes": ["Our DFT code projects the states on free atoms' orbitals, made orthogonal by Löwdin's method, and our own script averages over energy, so counts and shares are approximate.", "A shell's centre is the mean energy of the middle 80% of its filled states, over all its element's atoms, and its marks are the means around their 10% and 90% points. Its count includes its share of the bonds, so a formally empty shell has one too.", "What a shell has below the lowest energy that is counted, as in the 2s bands of N, O and F, is left out, so its count can be short.", "Energies are from the valence-band top, and states are counted down to −12 eV. A shell may have gaps between its marks, so its centre is a mean and needn't be a level. Weight in a distant band can pull a mark far out, and the centre too.", "The U lowers the filled states of the shell that it acts on and raises the empty ones, so these figures depend on its size.", "The shares of the highest filled and the lowest empty state are means over any states that are degenerate with them. Those within 0.3 eV can differ, since a flatter band nearby can outweigh that state.", "The rest of the states lies in shells that aren't named, such as most elements' outer s, or in no orbital, as between the atoms. Most metals' empty p shells aren't projected on, so their neighbours' counts and shares take in part of that weight.", "The empty d shell of Sr is projected on for the shares, and not for the counts.", "The d shell of Sr is wide enough to take in part of the neighbours' states, so its weight in the filled states can be too high.", "The remaining notes are on the crystal's structure and ground state.", "r²SCAN+U can choose the wrong magnetic order, or give one to a crystal that really has none.", "A U can give moments to a compound with one d electron that really has none, as it does the metal SrVO₃, and VO₂, whose ions really pair."], "caution": "The crystal's structure or ground state is in some doubt; see the notes after the results.", "values": {"filled_shells": {"Zr 4d": {"electrons_per_atom": 1.9, "centre_eV": -4.27, "lower_mark_eV": -5.5, "upper_mark_eV": -2.6}, "V 3d": {"electrons_per_atom": 2.9, "centre_eV": -3.6, "lower_mark_eV": -5.4, "upper_mark_eV": -0.1}, "O 2p": {"electrons_per_atom": 5.1, "centre_eV": -3.29, "lower_mark_eV": -5.1, "upper_mark_eV": -1.8}}, "shares_within_0.3_eV_of_the_valence_band_top_percent": {"V 3d": 66, "O 2p": 27, "Zr 4d": 3, "Sr 4d": 2, "the rest": 2}, "shares_within_0.3_eV_of_the_conduction_band_bottom_percent": {"V 3d": 75, "O 2p": 11, "Zr 4d": 10, "Sr 4d": 2, "the rest": 1}, "shares_of_the_highest_filled_state_percent": {"V 3d": 64, "O 2p": 30, "Zr 4d": 2, "Sr 4d": 2, "the rest": 2}, "shares_of_the_lowest_empty_state_percent": {"V 3d": 76, "Zr 4d": 14, "O 2p": 7, "Sr 4d": 2, "the rest": 1}}, "structure": {"cell": {"a": 5.601, "b": 5.662, "c": 18.626, "alpha": 97.78, "beta": 89.97, "gamma": 119.53}, "sites": [["Sr", "2i", 0.0533, 0.1227, 0.1863], ["Sr", "2i", 0.1903, 0.3766, 0.5619], ["Sr", "2i", 0.3185, 0.6278, 0.9376], ["Sr", "2i", 0.4247, 0.8718, 0.3126], ["Zr", "1a", 0, 0, 0], ["Zr", "1f", 0.5, 0, 0.5], ["Zr", "2i", 0.2574, 0.5037, 0.7491], ["V", "2i", 0.1192, 0.2479, 0.3748], ["V", "2i", 0.3703, 0.7495, 0.1253], ["O", "2i", 0.081, 0.6034, 0.1941], ["O", "2i", 0.0715, 0.1231, 0.6837], ["O", "2i", 0.1271, 0.6598, 0.6765], ["O", "2i", 0.1415, 0.8829, 0.5554], ["O", "2i", 0.1406, 0.8329, 0.0723], ["O", "2i", 0.2033, 0.3804, 0.0656], ["O", "2i", 0.3042, 0.6187, 0.4344], ["O", "2i", 0.3476, 0.1023, 0.9436], ["O", "2i", 0.3554, 0.153, 0.4267], ["O", "2i", 0.3716, 0.3816, 0.3054], ["O", "2i", 0.4112, 0.3361, 0.8217], ["O", "2i", 0.4702, 0.8812, 0.8157]], "relaxed_in": "r²SCAN+U (U = 1 eV on V)", "starting_structure": "a calculated one from the Materials Project"}, "ground_state": {"method": "r²SCAN+U", "program": "our DFT code", "energy_above_hull_meV_per_atom": 20, "magnetic_order": "antiferromagnetic"}, "notes_on_the_results": {"notes": ["The remaining notes are on the crystal's structure and ground state.", "The electrons with a U may settle in several states, and this is the lowest that a search found in this cell."]}, "run_times": {"this_property": ["Our DFT code, r²SCAN+U single point with density of states (80 atoms, 45 k-points, 180-point k-mesh for the density of states, spin-polarised): 34 min on 16 vCPUs (AMD EPYC).", "Our DFT code, r²SCAN+U single point with density of states (80 atoms, 45 k-points, 180-point k-mesh for the density of states, spin-polarised): 19 min on 32 vCPUs (AMD EPYC).", "Together these used 19 vCPU-hours.", "Of these, the runs added for the analysis of the shells (methods run: r²SCAN+U) used 8.9 vCPU-hours.", "Of these, the runs added for the analysis of the band edges (methods run: r²SCAN+U) used 9.9 vCPU-hours.", "A calculation may also rest on runs that weren't added for it."]}}